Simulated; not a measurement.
{"formula": "Rb2MgH3F", "space_group": "Immm", "property": "relaxed structure and formation energy", "method": {"name": "r²SCAN", "program": "dft", "known_error": "On compounds other than oxides and halides in our tests, it missed measured formation enthalpies by 0.06 eV per atom and volumes by 1.6% on average. Its competing phases and elements may have used any of our builds. Put on one zero, their energies agreed within 0.13 meV per atom in nine of ten, but about one magnetic run in fifty ended in another state."}, "notes": ["A learned potential took the relaxation's first steps, and DFT finished it. No distortion of lower symmetry was looked for, except any that an order of spins or orbitals brings, so the crystal may be unstable against one.", "The hull is built from a list of measured and predicted phases of these elements, in the same method. Most of those were relaxed by a learned potential and then loosely by DFT, which in a few left the potential's cell as it was.", "The formation energy leaves out zero-point energy, which matters with so much hydrogen.", "A label such as H1 counts that element's sites, in the structure's order.", "The formation energy is relative to bcc Rb, hcp Mg, H₂ molecules and F₂ molecules.", "Our list of phases has no other structure of this formula, so none was compared.", "The gap in r²SCAN is typically 20 to 30% too narrow, by our tests."], "values": {"formation_energy_eV_per_atom": -1.076, "energy_above_hull_meV_per_atom": 12, "cohesive_energy_eV_per_atom": 2.66, "band_gap_eV": 3.87, "gap_is_direct": false, "least_direct_gap_eV": 4.18, "density_g_per_cm3": 3.0, "volume_Å3_per_atom": 17.19, "magnetic_order": "none", "dimensions_of_bonding": 3, "is_polar": false, "nearest_neighbours_Å": {"Mg–H": 1.98, "Mg–F": 2.07, "Rb–F": 2.89}, "neighbours": {"Rb": "2 F at 2.89 Å (F–Rb–F 91°) and 7 H (2 at 2.90, 4 at 2.93 and 1 at 3.03 Å)", "Mg": "4 H (2 at 1.98 and 2 at 2.06 Å) and 2 F at 2.07 Å (F–Mg–F 180°) [MgH₄F₂ octahedron]", "H1": "2 Mg at 2.06 Å (180° apart) and 4 Rb at 2.90 Å", "H2": "1 Mg at 1.98 Å and 5 Rb (4 at 2.93 and 1 at 3.03 Å)", "F": "2 Mg at 2.07 Å (180° apart) and 4 Rb at 2.89 Å"}, "shortest_distances_of_other_pairs_Å": {"Rb–Mg": 3.56}, "lowest_mixture_of_other_formulas": [{"formula": "Rb2MgH4", "space_group": "I4/mmm", "share_of_atoms": 0.75, "formation_energy_eV_per_atom": -0.327, "structure_is_by_analogy": true}, {"formula": "Rb2MgF4", "space_group": "I4/mmm", "share_of_atoms": 0.25, "formation_energy_eV_per_atom": -3.368, "structure_is_from": "the Materials Project"}], "energy_above_that_mixture_meV_per_atom": 12}, "structure": {"cell": {"a": 4.127, "b": 4.145, "c": 14.068}, "sites": [["Rb", "4i", 0, 0, 0.3563], ["Mg", "2a", 0, 0, 0], ["H", "2b", 0, 0.5, 0.5], ["H", "4i", 0, 0, 0.1408], ["F", "2d", 0.5, 0, 0.5]], "relaxed_in": "r²SCAN", "before_relaxation": {"source": "a calculated one from the Alexandria database", "space_group": "Immm", "cell": {"a": 4.17, "b": 4.201, "c": 14.194}, "sites": [["Rb", "4i", 0, 0, 0.3564], ["Mg", "2a", 0, 0, 0], ["H", "2b", 0, 0.5, 0.5], ["H", "4i", 0, 0, 0.1406], ["F", "2d", 0.5, 0, 0.5]]}}, "notes_on_the_results": {"notes": ["Through its 4 H and 2 F, Mg shares corners with 4 Mg (Mg–H/F–Mg 180°). That count leaves out Rb.", "No moments survive from a start with parallel spins.", "The band gap is indirect, from the zone-boundary point k = (0, 0.5, 0.5) to the zone-boundary point k = (0.5, 0, 0.5). The least direct gap lies at the zone-boundary point k = (0, 0.5, 0.5). Here k is in the reciprocal axes of the conventional cell."]}, "run_times": {"relaxation_and_ground_state": ["The learned potential PET-MAD, first guess at the structure, which DFT may not use (7 atoms): 13 s on 4 vCPUs (Intel Xeon).", "r²SCAN single point, 2 runs (7 atoms): 6 s (336 k-points) and 7 s (72 k-points, spin-polarised) on 4 vCPUs (Intel Xeon).", "r²SCAN relaxation (7 atoms, 72 k-points, 4 steps): 6 s on 4 vCPUs (Intel Xeon).", "r²SCAN single point with band energies, 2 runs (7 atoms, 72 k-points): 6 s (bands at 38 k-points) and 10 s (bands at 94 k-points) on 4 vCPUs (Intel Xeon).", "Together these used 3.2 vCPU-minutes."]}}